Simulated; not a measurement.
{"series": "Guests put into the same voids of amorphous Ti₄₂C₁₇N₄₁, in which only the guest changes", "guest": "Li", "host": "amorphous Ti₄₂C₁₇N₄₁", "what": "One extra Li atom, put in turn into each cell's roomiest void and the roomiest that lies 4.5 Å or more from that, and the lowest way that was found out of the place in which it comes to rest. That can be the site of a host atom, which it has pushed away. These are single hops, often uphill or with neighbours moving too, and not a path across the film.", "method": "Plane-wave PAW DFT in our DFT code, in neutral cells at the host's own lattice, with a Gaussian smearing of 0.1 eV and no vibrational terms. r²SCAN relaxed the atoms to about 0.025 eV/Å, and ran climbing-image elastic bands to 0.06, at the one k-point (¼, ¼, ¼) and without the program's default test that a top has only one unstable direction. Its energies are single points with a search for lower electronic states, on a shifted 2×2×2 mesh, with a smooth cutoff centred on 510 eV, and are extrapolated to no smearing. PBEsol and RPBE have the same structures, scaled to the host's volume in that functional, with no relaxation or search of their own, so a very low barrier can come out negative. They start from r²SCAN's state, or for a foreign guest from V to Ni afresh, with a moment on it.", "search": "The learned potential PET-MAD-S 1.6 let the guest fall, up to six times, to any lower state that it found within 2 Å or behind a barrier under 0.3 eV. It then pulled it in up to 16 directions until it rested in a well 2 Å or more away, and relaxed up to six of those paths. r²SCAN ran up to four of the lowest. From r²SCAN's start, another learned potential then made bands to up to 32 points around the guest, and r²SCAN ran up to three of the lowest. Where r²SCAN met a lower start, both searches proposed again from there, for up to six rounds in all. r²SCAN's lowest band from the last start that moves the guest 1.8 Å or more is given, with any that ends in a well preferred.", "definitions": "The solution energy is the cell's with the guest, less the host's and that of an atom of the guest's element. Where the host relaxed to a lower state once the guest was taken out, that state is the reference (host_settled_by_eV). The barrier is the path's top over its start, and the top over the element is the sum of those two. Any settling of the glass along the path counts in its top and end. An element's reference is its crystal, relaxed in each functional: body-centred cubic Li. A rate is (kT/h) exp(−barrier/kT), with that prefactor assumed, for a guest that is already at the start. It ignores the hop back, and so is no rate of diffusion. Neighbours lie within 0.45 Å of the sum of the two covalent radii. Charges and volumes are Bader's, and are null where the program warned of unstable basins at or beside the guest, and for Be, whose charges proved erratic. Moments are Hirshfeld's, and in a host that is otherwise no magnet a small one on the cell alone may be an artefact. atoms_near lists those within 3.6 Å of the guest, by their x, y and z from it in Å. band is at the one k-point, and gives each image's distance of the guest from its start in Å, and its energy in eV. Of the other bands, an unfinished one was usually stopped as too high, so its top is no saddle, and one to no well ends under 0.05 eV below its top. band's_warnings are the program's own codes. estimated_change_at_a_relaxed_volume_eV comes from the pressures and the bulk modulus, and isn't included in any value.", "lab_check": "This missed its check. It rests on three loose measurements of Cu's activation energy, with a mark of 25% on average. The last probably includes the energy of solution, and our mean top over the element is 58% under it. We found no value that we could use for amorphous Ta–N, Ta–Si–N, Ti–Si–N, W–N or a carbide. In 32 scored cases in metallic glasses the same barrier was on average 53% off, and too low in all. So these single hops' barriers and rates shouldn't be taken for those of long-range diffusion. No solution energy was checked.", "known_errors": "Sites differ, so in nitrides and carbides a case's mean solution energy has a standard error of about 0.24 eV (34% of its typical size), and its mean barrier one of 0.23 eV (18%). In other hosts those are 0.16 eV (26%) and 0.18 eV (16%). A missed path leaves a barrier too high, and a missed site leaves a solution energy too high and usually its barrier too low. A settling of the glass that no run exposed counts as binding, and leaves a solution energy too low. The later rounds of the search lowered the first round's top by over 0.1 eV in 161 of 791 voids. In 5% of hops the motion across the top is chiefly the host's, so the barrier of the guest's own step may differ. In 15 cases, a search twice as hard from another seed moved 90 solution energies by a mean of 0.24 eV (31% of their mean size): 22 down and 14 up by over 0.1 eV, and at worst by 2.0. It moved 88 barriers by a mean of 0.29 eV (22% of their mean size): 22 down and 24 up by over 0.1 eV, and at worst by 2.5. It moved those 15 cases' mean barriers by a mean of 0.16 eV (12% of their mean size). Going from the one k-point to the mesh moved 1309 barriers of voids and vacancies by a mean of 0.05 eV (5% of their mean size), and a 3×3×3 mesh then moved 16 voids' barriers by a mean of 0.02 eV (1% of their mean size). VASP's r²SCAN, on the same structures, differed from 23 barriers by a mean of 0.005 eV (0.5% of their mean size). The test of a top's order left 13 voids' barriers unchanged, 12 of them in metallic glasses. Three more, in trial cells of nitrides, gave no comparison, as the repeat found a lower start. No larger cell was tried.", "the_host": {"cells": "3 periodic cells with no surface, chosen from four or five for a low energy and no strong Bragg peak, though so small a cell can be partly ordered or demixed. Learned potentials quenched them from the melt (NEP89, under 1 GPa, at about 100 K/ps; PET-MAD-S 1.6 at about 800 K/ps), with springs to keep hot anions from pairing. The learned PET-MAD-S 1.6 annealed each briefly and kept whichever of 380 or more local disturbances, swaps of unlike atoms among them, lowered it, and r²SCAN relaxed it to about zero stress. Such a glass can still settle further, and a deposited film can be more porous, less pure or crystalline.", "atoms_in_a_cell": {"C": 20, "N": 50, "Ti": 50}, "in_r²SCAN_without_spin": {"density_g_cm3": 4.28, "one_cell's_rough_bulk_modulus_GPa": 150, "states_at_the_Fermi_level_per_eV_and_atom": 0.25, "mean_Bader_charges_e": {"C": -0.75, "N": -1.59, "Ti": 1.89}}}, "over_the_voids": {"solution_energy_eV": {"count": 6, "mean": {"r²SCAN": -1.13, "PBEsol": -1.26, "RPBE": -0.88}, "r²SCAN's_range": [-1.73, -0.46], "r²SCAN's_standard_error": 0.2, "methods'_agreement_beyond_0.05_eV": {"on_each_member's_sign": {"agree": 6, "disagree": 0}, "on_each_pair's_order": {"agree": 12, "disagree": 0, "too_close_to_tell": 3}}}, "barrier_eV": {"count": 6, "mean": {"r²SCAN": 0.62, "PBEsol": 0.56, "RPBE": 0.54}, "r²SCAN's_range": [0.97], "r²SCAN's_standard_error": 0.12, "methods'_agreement_beyond_0.05_eV": {"on_each_member's_sign": {"agree": 6, "disagree": 0}, "on_each_pair's_order": {"agree": 13, "disagree": 0, "too_close_to_tell": 2}}}, "top_over_the_element_eV": {"count": 6, "mean": {"r²SCAN": -0.51, "PBEsol": -0.7, "RPBE": -0.35}, "r²SCAN's_range": [0.51], "r²SCAN's_standard_error": 0.27, "methods'_agreement_beyond_0.05_eV": {"on_each_member's_sign": {"agree": 6, "disagree": 0}, "on_each_pair's_order": {"agree": 11, "disagree": 1, "too_close_to_tell": 3}}}}, "voids": [{"cell": 1, "solution_energy_eV": {"PBEsol": -1.44, "RPBE": -1.07}, "barrier_eV": {"PBEsol": 0.25, "RPBE": 0.2}, "top_over_the_element_eV": {"PBEsol": -1.19, "RPBE": -0.87}, "end_over_start_eV": {"PBEsol": 0.09, "RPBE": 0.04}, "log10_of_the_hop's_rate_per_s": {"100 °C": {"r²SCAN": 9.4, "PBEsol": 9.5, "RPBE": 10.2, "spread": 0.8}, "400 °C": {"r²SCAN": 11.2, "PBEsol": 11.3, "RPBE": 11.6, "spread": 0.4}}, "in_r²SCAN": {"start's_distance_from_the_void_Å": 0.3, "at_the_start": {"neighbours": {"C": {"count": 2, "shortest_Å": 2.13, "mean_Å": 2.28}, "N": {"count": 3, "shortest_Å": 2.11, "mean_Å": 2.24}, "Ti": {"count": 4, "shortest_Å": 2.74, "mean_Å": 2.93}}, "charge_e": 0.89, "volume_Å³": 3.3, "moment_μB": 0.0, "atoms_near": "N 0.32 1.81 1.04; C -0.52 0.79 -1.91; N 1.92 -0.88 0.55; N -0.16 -2.13 -1.15; C -0.98 2.05 0.86; N -1.77 -0.40 1.77; C -1.49 1.64 -1.46; Ti 2.09 0.71 1.63; Ti 0.98 -0.81 -2.48; C -1.89 2.07 -0.18; Ti -1.51 -2.51 0.29; C -2.81 -0.76 1.25; Ti 1.71 -2.69 -0.55; C -0.13 0.77 -3.28; N 0.84 0.45 3.28; Ti -0.65 1.82 2.89; Ti -0.44 -1.24 3.23"}, "host_atoms_displaced_over_1_Å_at_the_start": {}, "rise_in_the_cell's_pressure_on_insertion_GPa": 0.09, "estimated_change_at_a_relaxed_volume_eV": {"solution_energy": 0.0, "barrier": 0.0}, "at_the_top": {"neighbours": {"C": {"count": 1, "shortest_Å": 2.01, "mean_Å": 2.01}, "N": {"count": 2, "shortest_Å": 1.94, "mean_Å": 2.09}, "Ti": {"count": 4, "shortest_Å": 2.55, "mean_Å": 2.85}}, "charge_e": 0.87, "volume_Å³": 3.3, "moment_μB": 0.0}, "moving_most_across_the_top": "the guest", "at_the_end": {"neighbours": {"C": {"count": 1, "shortest_Å": 2.03, "mean_Å": 2.03}, "N": {"count": 2, "shortest_Å": 2.07, "mean_Å": 2.1}, "Ti": {"count": 6, "shortest_Å": 2.71, "mean_Å": 2.95}}, "charge_e": 0.88, "volume_Å³": 3.2, "moment_μB": 0.0}, "jump_Å": 2.02, "neighbours_left_behind": 5, "other_atoms_that_moved_over_1_Å": [], "band": [[0.0, 0.0], [0.3, 0.07], [0.7, 0.22], [1.2, 0.29], [1.4, 0.27], [1.8, 0.14], [2.0, 0.09]], "other_bands'_tops_eV": ["0.29", "0.34", "0.34", "1.20 (unfinished)"], "moved_with_spin": false, "rise_in_the_cell's_pressure_from_start_to_top_GPa": 0.2}}, {"cell": 1, "doubts": ["Some of these results are doubtful; see the notes after them."], "solution_energy_eV": {"r²SCAN": -1.36, "PBEsol": -1.46, "RPBE": -1.12}, "barrier_eV": {"r²SCAN": 0.33, "PBEsol": 0.2}, "top_over_the_element_eV": {"r²SCAN": -1.02, "PBEsol": -1.26, "RPBE": -0.86}, "end_over_start_eV": {"r²SCAN": 0.23, "PBEsol": 0.09, "RPBE": 0.09}, "log10_of_the_hop's_rate_per_s": {"100 °C": {"r²SCAN": 8.4, "PBEsol": 10.2, "RPBE": 9.4, "spread": 1.8}, "400 °C": {"r²SCAN": 10.7, "PBEsol": 11.6, "RPBE": 11.2, "spread": 0.9}}, "host_settled_by_eV": {"r²SCAN": 0.27}, "in_r²SCAN": {"start's_distance_from_the_void_Å": 0.2, "at_the_start": {"neighbours": {"C": {"count": 2, "shortest_Å": 2.3, "mean_Å": 2.35}, "N": {"count": 3, "shortest_Å": 1.93, "mean_Å": 2.13}, "Ti": {"count": 7, "shortest_Å": 2.67, "mean_Å": 2.86}}, "charge_e": 0.87, "volume_Å³": 3.1, "moment_μB": 0.0}, "host_atoms_displaced_over_1_Å_at_the_start": {"N": 1}, "rise_in_the_cell's_pressure_on_insertion_GPa": 0.34, "estimated_change_at_a_relaxed_volume_eV": {"solution_energy": 0.0, "barrier": 0.0}, "at_the_top": {"neighbours": {"C": {"count": 1, "shortest_Å": 2.33, "mean_Å": 2.33}, "N": {"count": 3, "shortest_Å": 1.96, "mean_Å": 1.97}, "Ti": {"count": 5, "shortest_Å": 2.49, "mean_Å": 2.75}}, "charge_e": 0.86, "volume_Å³": 2.9, "moment_μB": 0.0}, "moving_most_across_the_top": "Ti, 3.4 Å from the guest", "at_the_end": {"neighbours": {"C": {"count": 1, "shortest_Å": 2.06, "mean_Å": 2.06}, "N": {"count": 4, "shortest_Å": 1.95, "mean_Å": 2.09}, "Ti": {"count": 6, "shortest_Å": 2.38, "mean_Å": 2.86}}, "charge_e": 0.86, "volume_Å³": 2.8, "moment_μB": 0.0}, "jump_Å": 2.29, "neighbours_left_behind": 6, "other_atoms_that_moved_over_1_Å": ["Ti 1.2"], "band": [[0.0, 0.0], [0.6, 0.01], [1.1, 0.02], [1.1, 0.29], [1.2, 0.1], [1.8, 0.15], [2.3, 0.18]], "band's_warnings": ["neb_end_point"], "other_bands'_tops_eV": ["0.44", "0.56 (unfinished)", "0.96 (unfinished)", "1.11 (unfinished)", "1.12 (unfinished)", "1.17 (unfinished)"], "moved_with_spin": false, "rise_in_the_cell's_pressure_from_start_to_top_GPa": -0.11}, "notes_on_the_results": {"doubts": ["The motion across the top is chiefly that of other atoms, so the barrier of the hopping atom's own step may differ."]}}, {"cell": 2, "solution_energy_eV": {"r²SCAN": -1.23, "PBEsol": -1.44, "RPBE": -0.93}, "barrier_eV": {"r²SCAN": 0.92, "PBEsol": 0.98, "RPBE": 0.84}, "top_over_the_element_eV": {"r²SCAN": -0.31, "PBEsol": -0.46, "RPBE": -0.09}, "end_over_start_eV": {"r²SCAN": 0.23, "PBEsol": 0.31, "RPBE": 0.18}, "log10_of_the_hop's_rate_per_s": {"100 °C": {"r²SCAN": 0.5, "PBEsol": -0.4, "RPBE": 1.5, "spread": 1.9}, "400 °C": {"r²SCAN": 6.3, "PBEsol": 5.8, "RPBE": 6.8, "spread": 1.0}}, "in_r²SCAN": {"start's_distance_from_the_void_Å": 0.5, "at_the_start": {"neighbours": {"N": {"count": 4, "shortest_Å": 2.15, "mean_Å": 2.22}, "Ti": {"count": 7, "shortest_Å": 2.58, "mean_Å": 3.0}}, "charge_e": 0.89, "volume_Å³": 3.4, "moment_μB": 0.0}, "host_atoms_displaced_over_1_Å_at_the_start": {}, "rise_in_the_cell's_pressure_on_insertion_GPa": -0.47, "estimated_change_at_a_relaxed_volume_eV": {"solution_energy": -0.01, "barrier": 0.0}, "at_the_top": {"neighbours": {"C": {"count": 1, "shortest_Å": 2.22, "mean_Å": 2.22}, "N": {"count": 2, "shortest_Å": 1.88, "mean_Å": 2.01}, "Ti": {"count": 5, "shortest_Å": 2.57, "mean_Å": 2.88}}, "charge_e": 0.88, "volume_Å³": 3.6, "moment_μB": 0.0, "atoms_near": "N -0.85 -0.35 1.63; N -0.71 0.85 -1.83; C -1.92 0.36 1.05; N 2.31 0.14 -1.04; Ti -1.73 1.83 -0.50; Ti 0.93 0.26 -2.40; Ti 2.14 -1.72 -0.31; N -2.05 -1.79 -1.31; N -0.25 3.16 -0.18; Ti 0.23 -1.52 2.82; Ti -0.97 1.19 2.91; N 1.69 -2.30 1.70; N 0.11 -1.50 -3.07; N 0.46 2.47 2.38; Ti -3.45 -0.57 -0.47; N 1.05 -3.28 -0.85; Ti -1.82 -0.70 -2.96; N -1.10 -2.93 1.72"}, "moving_most_across_the_top": "the guest", "at_the_end": {"neighbours": {"C": {"count": 1, "shortest_Å": 2.17, "mean_Å": 2.17}, "N": {"count": 3, "shortest_Å": 1.94, "mean_Å": 2.04}, "Ti": {"count": 6, "shortest_Å": 2.78, "mean_Å": 2.85}}, "charge_e": 0.87, "volume_Å³": 3.2, "moment_μB": 0.0}, "jump_Å": 2.99, "neighbours_left_behind": 8, "other_atoms_that_moved_over_1_Å": [], "band": [[0.0, 0.0], [0.5, 0.17], [1.2, 0.62], [1.8, 0.9], [2.3, 0.73], [2.7, 0.37], [3.0, 0.2]], "other_bands'_tops_eV": ["0.90", "2.24 (unfinished)", "2.44 (unfinished)"], "moved_with_spin": false, "rise_in_the_cell's_pressure_from_start_to_top_GPa": 0.65}}, {"cell": 2, "solution_energy_eV": {"r²SCAN": -1.73, "PBEsol": -1.78, "RPBE": -1.41}, "barrier_eV": {"r²SCAN": 0.69, "PBEsol": 0.65, "RPBE": 0.68}, "top_over_the_element_eV": {"r²SCAN": -1.04, "PBEsol": -1.13, "RPBE": -0.74}, "end_over_start_eV": {"r²SCAN": 0.51, "PBEsol": 0.37, "RPBE": 0.48}, "log10_of_the_hop's_rate_per_s": {"100 °C": {"r²SCAN": 3.6, "PBEsol": 4.1, "RPBE": 3.8, "spread": 0.5}, "400 °C": {"r²SCAN": 8.0, "PBEsol": 8.3, "RPBE": 8.1, "spread": 0.3}}, "in_r²SCAN": {"start's_distance_from_the_void_Å": 4.2, "at_the_start": {"neighbours": {"C": {"count": 1, "shortest_Å": 2.4, "mean_Å": 2.4}, "N": {"count": 4, "shortest_Å": 2.01, "mean_Å": 2.09}, "Ti": {"count": 6, "shortest_Å": 2.63, "mean_Å": 2.96}}, "charge_e": 0.88, "volume_Å³": 3.1, "moment_μB": 0.0}, "host_atoms_displaced_over_1_Å_at_the_start": {}, "rise_in_the_cell's_pressure_on_insertion_GPa": 0.16, "estimated_change_at_a_relaxed_volume_eV": {"solution_energy": 0.0, "barrier": 0.0}, "at_the_top": {"neighbours": {"C": {"count": 2, "shortest_Å": 2.15, "mean_Å": 2.22}, "N": {"count": 2, "shortest_Å": 2.05, "mean_Å": 2.2}, "Ti": {"count": 3, "shortest_Å": 2.73, "mean_Å": 2.76}}, "charge_e": 0.89, "volume_Å³": 3.4, "moment_μB": 0.0, "atoms_near": "N 1.93 -0.16 0.65; C -1.56 -0.27 -1.45; C -1.39 1.15 -1.41; N -0.50 -0.89 -2.12; N -0.71 -1.98 1.27; N -1.23 1.51 1.64; Ti 1.22 -1.22 2.11; Ti 2.26 0.95 -1.27; Ti -1.56 -0.25 2.30; N -2.61 -1.03 -0.93; N 1.32 2.63 -0.57; C -1.97 2.37 -1.00; N 0.05 -0.26 3.36; Ti -0.11 2.78 -1.95; Ti -1.69 -2.98 -0.23; N 2.54 -0.79 -2.19; N 0.87 1.42 -3.04; C -0.99 2.77 1.86"}, "moving_most_across_the_top": "the guest", "at_the_end": {"neighbours": {"N": {"count": 4, "shortest_Å": 1.95, "mean_Å": 2.2}, "Ti": {"count": 4, "shortest_Å": 2.73, "mean_Å": 2.86}}, "charge_e": 0.89, "volume_Å³": 3.5, "moment_μB": 0.0}, "jump_Å": 3.15, "neighbours_left_behind": 8, "other_atoms_that_moved_over_1_Å": [], "band": [[0.0, 0.0], [0.6, 0.12], [1.2, 0.47], [1.8, 0.67], [2.3, 0.59], [2.7, 0.52], [3.1, 0.48]], "other_bands'_tops_eV": ["0.67", "1.62", "1.67 (unfinished)"], "moved_with_spin": false, "rise_in_the_cell's_pressure_from_start_to_top_GPa": -0.11}}, {"cell": 3, "solution_energy_eV": {"r²SCAN": -0.64, "PBEsol": -0.82, "RPBE": -0.5}, "barrier_eV": {"r²SCAN": 0.52, "PBEsol": 0.5, "RPBE": 0.45}, "top_over_the_element_eV": {"r²SCAN": -0.13, "PBEsol": -0.32, "RPBE": -0.06}, "end_over_start_eV": {"r²SCAN": -0.2, "PBEsol": -0.16, "RPBE": -0.14}, "log10_of_the_hop's_rate_per_s": {"100 °C": {"r²SCAN": 5.9, "PBEsol": 6.1, "RPBE": 6.9, "spread": 1.0}, "400 °C": {"r²SCAN": 9.3, "PBEsol": 9.4, "RPBE": 9.8, "spread": 0.5}}, "in_r²SCAN": {"start's_distance_from_the_void_Å": 0.8, "at_the_start": {"neighbours": {"C": {"count": 1, "shortest_Å": 2.18, "mean_Å": 2.18}, "N": {"count": 2, "shortest_Å": 2.03, "mean_Å": 2.07}, "Ti": {"count": 7, "shortest_Å": 2.77, "mean_Å": 2.97}}, "charge_e": 0.88, "volume_Å³": 3.4, "moment_μB": 0.0}, "host_atoms_displaced_over_1_Å_at_the_start": {}, "rise_in_the_cell's_pressure_on_insertion_GPa": 0.2, "estimated_change_at_a_relaxed_volume_eV": {"solution_energy": 0.0, "barrier": -0.01}, "at_the_top": {"neighbours": {"C": {"count": 1, "shortest_Å": 2.22, "mean_Å": 2.22}, "N": {"count": 3, "shortest_Å": 2.01, "mean_Å": 2.17}, "Ti": {"count": 8, "shortest_Å": 2.61, "mean_Å": 3.01}}, "charge_e": 0.88, "volume_Å³": 3.5, "moment_μB": 0.0, "atoms_near": "N 1.30 -0.62 -1.40; N -0.88 1.34 -1.47; C 2.11 -0.59 -0.34; N -0.79 1.47 1.63; Ti -2.20 1.40 -0.10; Ti 2.11 1.54 -0.83; N -2.62 -0.30 0.90; Ti -1.31 -0.28 2.48; Ti 0.28 0.37 -2.80; N -0.92 -2.85 -0.87; Ti -2.49 -1.94 -0.17; N -1.12 -2.33 1.93; Ti 2.97 -0.20 1.39; Ti 0.88 -2.59 -1.88; Ti 0.85 2.22 2.31; N 1.71 2.91 0.48"}, "moving_most_across_the_top": "the guest", "at_the_end": {"neighbours": {"C": {"count": 1, "shortest_Å": 2.03, "mean_Å": 2.03}, "N": {"count": 4, "shortest_Å": 1.89, "mean_Å": 2.18}, "Ti": {"count": 6, "shortest_Å": 2.58, "mean_Å": 2.73}}, "charge_e": 0.86, "volume_Å³": 2.9, "moment_μB": 0.0, "cell's_moment_μB": 0.6}, "jump_Å": 4.03, "neighbours_left_behind": 8, "other_atoms_that_moved_over_1_Å": [], "band": [[0.0, 0.0], [0.4, 0.27], [0.8, 0.5], [1.3, 0.48], [1.9, 0.45], [2.5, 0.33], [3.1, 0.05], [3.6, -0.13], [3.8, -0.02], [3.9, -0.04], [4.0, -0.2]], "other_bands'_tops_eV": ["0.65", "0.65", "1.08 (unfinished)"], "moved_with_spin": false, "rise_in_the_cell's_pressure_from_start_to_top_GPa": 0.52}}, {"cell": 3, "solution_energy_eV": {"r²SCAN": -0.46, "PBEsol": -0.59, "RPBE": -0.27}, "barrier_eV": {"r²SCAN": 0.97, "PBEsol": 0.77, "RPBE": 0.81}, "top_over_the_element_eV": {"r²SCAN": 0.51, "PBEsol": 0.18, "RPBE": 0.54}, "end_over_start_eV": {"r²SCAN": 0.55, "PBEsol": 0.19, "RPBE": 0.42}, "log10_of_the_hop's_rate_per_s": {"100 °C": {"r²SCAN": -0.2, "PBEsol": 2.5, "RPBE": 2.0, "spread": 2.7}, "400 °C": {"r²SCAN": 5.9, "PBEsol": 7.4, "RPBE": 7.1, "spread": 1.5}}, "host_settled_by_eV": {"r²SCAN": 0.17}, "in_r²SCAN": {"start's_distance_from_the_void_Å": 2.0, "at_the_start": {"neighbours": {"N": {"count": 5, "shortest_Å": 1.87, "mean_Å": 2.15}, "Ti": {"count": 6, "shortest_Å": 2.48, "mean_Å": 2.72}}, "charge_e": 0.86, "volume_Å³": 2.9, "moment_μB": 0.0, "atoms_near": "N -1.80 -0.10 0.46; N 0.60 -1.78 0.43; N -0.10 1.69 -1.45; N 2.00 0.52 1.00; N -1.04 -0.88 -1.99; Ti -1.88 0.81 -1.40; Ti 1.78 1.74 -0.55; Ti 2.50 -1.02 -0.29; Ti 1.25 -0.93 2.31; Ti -1.65 -1.97 1.20; C 1.12 -2.59 -0.58; Ti 0.49 0.12 -2.89; N 2.28 0.07 -1.86; C -2.50 0.23 1.55; Ti -0.68 -2.83 -1.73; N -2.21 1.39 2.19; N 1.10 3.23 0.55"}, "host_atoms_displaced_over_1_Å_at_the_start": {}, "rise_in_the_cell's_pressure_on_insertion_GPa": 0.43, "estimated_change_at_a_relaxed_volume_eV": {"solution_energy": 0.0, "barrier": -0.01}, "at_the_top": {"neighbours": {"C": {"count": 1, "shortest_Å": 2.15, "mean_Å": 2.15}, "N": {"count": 4, "shortest_Å": 1.84, "mean_Å": 2.05}, "Ti": {"count": 6, "shortest_Å": 2.45, "mean_Å": 2.67}}, "charge_e": 0.85, "volume_Å³": 2.7, "moment_μB": 0.0, "atoms_near": "N -1.61 -0.56 -0.68; N 0.28 -1.14 1.48; N 1.91 0.61 -0.67; C 0.74 -1.96 0.45; N -0.43 2.24 -0.58; Ti 2.24 -0.46 0.88; Ti -2.15 1.25 -0.28; Ti 0.57 1.11 -2.23; Ti 1.37 2.27 0.54; Ti -1.12 -2.46 -0.60; N -2.10 0.73 1.65; N 1.75 1.12 2.11; Ti -1.86 -1.19 2.10; C 0.44 -0.71 -2.97; Ti 0.84 -0.31 3.32"}, "moving_most_across_the_top": "the guest", "at_the_end": {"neighbours": {"C": {"count": 2, "shortest_Å": 1.96, "mean_Å": 2.1}, "N": {"count": 3, "shortest_Å": 1.93, "mean_Å": 2.08}, "Ti": {"count": 7, "shortest_Å": 2.39, "mean_Å": 2.85}}, "charge_e": 0.85, "volume_Å³": 2.7, "moment_μB": 0.0}, "jump_Å": 2.14, "neighbours_left_behind": 4, "other_atoms_that_moved_over_1_Å": [], "band": [[0.0, 0.0], [0.4, 0.1], [0.7, 0.54], [1.0, 0.89], [1.3, 0.97], [1.4, 0.95], [1.7, 0.81], [1.9, 0.62], [2.1, 0.55]], "other_bands'_tops_eV": ["0.97", "0.97", "1.23 (unfinished)", "1.26 (unfinished)", "1.91 (unfinished)"], "moved_with_spin": false, "rise_in_the_cell's_pressure_from_start_to_top_GPa": 0.33}}], "run_times": ["a search for paths on the learned potential PET-MAD-S 1.6 (121 atoms): 2,255 s on 16 vCPUs (AMD EPYC).", "r²SCAN relaxations and elastic bands in our DFT code, for a guest in a void, 6 runs (121 atoms): 251 to 2,240 s each on 16 vCPUs (AMD EPYC, AMD EPYC 9755, Intel Xeon 6975P-C).", "searches for saddles and their ends with a learned potential, and not DFT, 7 runs (121 atoms): 54 to 164 s each on one shared H100.", "r²SCAN relaxations and elastic bands in our DFT code, for a guest in a void, 9 runs (121 atoms): 38 to 63 s each on one H100.", "searches for lower electronic states, and single points in r²SCAN, PBEsol and RPBE, in our DFT code, 8 runs (120 to 121 atoms): 27 to 99 s each on one H100.", "a search for paths on the learned potential PET-MAD-S 1.6, 2 runs (121 atoms): 2,252 to 2,269 s each on 4 vCPUs (AMD EPYC).", "r²SCAN relaxation of an element's crystal in our DFT code (1 atoms): 8 s on 8 vCPUs (AMD EPYC).", "PBEsol relaxation of an element's crystal in our DFT code (1 atoms): 7 s on 8 vCPUs (AMD EPYC).", "RPBE relaxation of an element's crystal in our DFT code (1 atoms): 6 s on 8 vCPUs (AMD EPYC).", "searches for lower electronic states, and single points in r²SCAN, PBEsol and RPBE, in our DFT code, 3 runs (120 atoms): 31 to 37 s each on one H200."]}